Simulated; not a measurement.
{"material": "amorphous Be₀.₉Ba₀.₁O₀.₈₆N₀.₁ on monolayer MoSe₂", "family": "amorphous insulators on monolayer channels", "design": {"channel": "MoSe2", "host": "Be", "guest": "Ba", "share": 0.1, "nitrogen": 0.1}, "what": "one cell of amorphous Be₀.₉Ba₀.₁O₀.₈₆N₀.₁", "formula": "Ba7Be66N6O64", "method": "Quenched from the melt with the learned potential PET-MAD, which also gave the vibrations, and relaxed with its cell in r²SCAN (our DFT code). The gap with vibrations is from one snapshot, so its difference from the gap at rest is noisy. A gap is at Γ. It passes over one filled level for every 20 anions, and up to as many empty ones that are spread over fewer than ten atoms. The optical permittivity is from r²SCAN in VASP.", "check_against_measurements": {"summary": "This method failed its check, against 20 barriers for holes by photoemission on MoS₂ and WS₂ of one or more layers. A change of insulator was 1.31 eV off (root mean square), where 0.5 was allowed and predicting no change gives 1.28. The values were 1.0 eV off, and the worst, one each of TiO₂ and ZnO, 2.5 eV. Three changes of channel on silica were 0.95 eV off, against 0.57. Six conduction edges by internal photoemission were from 0.4 eV too low to 1.4 eV too high. These figures are from before hydrogen was tethered to the anions in the melt. The channel's gap, which the barrier for electrons subtracts, is unchecked, as are the density, the permittivity and the bonds.", "properties": {}}, "caveats": ["By our own rule, a cell is partly crystallised if its cations' strongest Bragg peak is over half a perfect crystal's. Glassy ones have 0.15 to 0.4 of it, and some lie between.", "The hybrid's gaps of these glasses can miss those of real films by about 2 eV either way. Silica's is 9.9 eV against a measured 8.9 (Afanas'ev and Stesmans, 2000)."], "quench_ps": 14.1, "partly_crystallised": false, "density_g_cm3": 2.954, "optical_permittivity_zz": 2.823, "gap_ev": {"r2scan": 4.435, "hse06": 5.386, "dielectric_dependent_pbe0": 7.018, "dielectric_dependent_pbe0_with_vibrations": 6.515}, "cations": {"Ba": {"anions_around": 6.143, "median_bond_angstrom": 2.791}, "Be": {"anions_around": 3.379, "median_bond_angstrom": 1.59}}, "largest_force_left_ev_angstrom": 0.05, "structure_from_learned_potential": {"lattice_angstrom": [[11.441, 0.0, 0.0], [0.0, 11.441, 0.0], [0.0, 0.0, 11.441]], "sites_fractional": [["Be", 0.3771, 0.4154, 0.279], ["Be", 0.9285, 0.2721, 0.5652], ["Ba", 0.7615, 0.4747, 0.4644], ["Be", 0.3517, 0.5876, 0.9339], ["O", 0.3185, 0.6273, 0.0601], ["Be", 0.7949, 0.3484, 0.7726], ["Be", 0.0395, 0.3605, 0.3733], ["O", 0.093, 0.8731, 0.6346], ["O", 0.4603, 0.4888, 0.9145], ["Ba", 0.717, 0.0776, 0.6252], ["O", 0.8662, 0.5974, 0.7239], ["Be", 0.82, 0.0621, 0.3682], ["Ba", 0.1692, 0.7942, 0.9661], ["Be", 0.7201, 0.7523, 0.588], ["O", 0.2321, 0.9594, 0.106], ["Be", 0.5182, 0.6445, 0.6088], ["Be", 0.4281, 0.6841, 0.1201], ["O", 0.0551, 0.0675, 0.7653], ["Be", 0.3825, 0.6652, 0.3906], ["Be", 0.5485, 0.4872, 0.0174], ["N", 0.9002, 0.2913, 0.6984], ["O", 0.3429, 0.3387, 0.7374], ["Be", 0.5728, 0.4441, 0.6612], ["O", 0.1025, 0.5325, 0.0671], ["Be", 0.6143, 0.1445, 0.3083], ["O", 0.1091, 0.4665, 0.4312], ["O", 0.9978, 0.9651, 0.151], ["Be", 0.6029, 0.7286, 0.0858], ["Ba", 0.904, 0.0656, 0.9532], ["O", 0.9235, 0.7019, 0.0139], ["O", 0.3606, 0.9415, 0.8989], ["O", 0.7245, 0.7452, 0.143], ["Be", 0.4145, 0.0248, 0.365], ["Be", 0.0454, 0.9321, 0.7434], ["O", 0.2943, 0.1071, 0.7397], ["Be", 0.9187, 0.664, 0.6121], ["O", 0.0234, 0.2744, 0.0118], ["O", 0.5737, 0.816, 0.3758], ["O", 0.5445, 0.3916, 0.5394], ["Be", 0.4352, 0.0566, 0.5868], ["O", 0.4221, 0.1916, 0.5726], ["O", 0.4511, 0.7754, 0.6393], ["O", 0.8709, 0.4586, 0.0507], ["Be", 0.1738, 0.1379, 0.8114], ["N", 0.3296, 0.1233, 0.2912], ["O", 0.6688, 0.8676, 0.6332], ["Be", 0.9344, 0.3651, 0.9595], ["Be", 0.1817, 0.5841, 0.755], ["O", 0.4085, 0.6982, 0.8588], ["O", 0.1512, 0.4759, 0.6658], ["Be", 0.9733, 0.0809, 0.2171], ["Be", 0.5168, 0.5952, 0.8307], ["Be", 0.6835, 0.9301, 0.8738], ["Be", 0.2097, 0.3661, 0.7148], ["Be", 0.7223, 0.5727, 0.7333], ["Be", 0.4291, 0.1635, 0.1956], ["O", 0.6996, 0.0582, 0.854], ["O", 0.2557, 0.5151, 0.8593], ["O", 0.404, 0.0909, 0.0816], ["Be", 0.2971, 0.0351, 0.003], ["Be", 0.2022, 0.1887, 0.281], ["Be", 0.3615, 0.7227, 0.7314], ["O", 0.2036, 0.128, 0.9465], ["Ba", 0.171, 0.0335, 0.5043], ["Be", 0.9067, 0.789, 0.9003], ["Be", 0.4571, 0.8322, 0.9244], ["O", 0.0762, 0.6273, 0.8393], ["Be", 0.0012, 0.2615, 0.1504], ["O", 0.3875, 0.9682, 0.5003], ["O", 0.8039, 0.3207, 0.9062], ["O", 0.6498, 0.6238, 0.8465], ["Ba", 0.9379, 0.8113, 0.353], ["O", 0.6543, 0.6344, 0.6208], ["O", 0.9238, 0.3152, 0.4393], ["Be", 0.2386, 0.5435, 0.1248], ["Be", 0.3542, 0.2159, 0.687], ["O", 0.4868, 0.0038, 0.7], ["Be", 0.9664, 0.5614, 0.8045], ["Ba", 0.5507, 0.1901, 0.9475], ["O", 0.8883, 0.1834, 0.1719], ["Be", 0.6103, 0.3511, 0.1896], ["O", 0.1238, 0.2659, 0.7461], ["Be", 0.5662, 0.6801, 0.3663], ["O", 0.765, 0.952, 0.4105], ["O", 0.1515, 0.8854, 0.3088], ["N", 0.4441, 0.6741, 0.2651], ["O", 0.7404, 0.1688, 0.3474], ["Be", 0.1133, 0.5188, 0.923], ["O", 0.9546, 0.0726, 0.3536], ["N", 0.2431, 0.448, 0.2266], ["O", 0.1165, 0.1764, 0.1711], ["O", 0.0036, 0.4387, 0.8619], ["Be", 0.9977, 0.1852, 0.4218], ["Be", 0.1298, 0.7466, 0.6294], ["Be", 0.1256, 0.9454, 0.1887], ["O", 0.9996, 0.3826, 0.2291], ["O", 0.0486, 0.6512, 0.5724], ["O", 0.5718, 0.8499, 0.8405], ["Be", 0.3787, 0.4553, 0.7985], ["Be", 0.756, 0.3959, 0.0054], ["Be", 0.6352, 0.9337, 0.3909], ["O", 0.3091, 0.7651, 0.4414], ["N", 0.7723, 0.8307, 0.9212], ["Be", 0.1049, 0.5279, 0.5498], ["Be", 0.9367, 0.5847, 0.0843], ["Be", 0.2277, 0.4337, 0.3737], ["Be", 0.3308, 0.0114, 0.1884], ["O", 0.989, 0.1509, 0.5596], ["O", 0.2376, 0.698, 0.6981], ["O", 0.7539, 0.3702, 0.2366], ["Be", 0.8679, 0.4441, 0.1952], ["Be", 0.0127, 0.3476, 0.7612], ["Be", 0.3774, 0.0087, 0.7839], ["Be", 0.5407, 0.5633, 0.2261], ["O", 0.9966, 0.8686, 0.8494], ["O", 0.3822, 0.9089, 0.2756], ["Be", 0.4611, 0.478, 0.4709], ["O", 0.5045, 0.4324, 0.234], ["Be", 0.4753, 0.8132, 0.2811], ["O", 0.1205, 0.2382, 0.381], ["Be", 0.8011, 0.2454, 0.255], ["Be", 0.2732, 0.845, 0.3345], ["O", 0.5541, 0.0435, 0.3708], ["Be", 0.1104, 0.4417, 0.1782], ["Be", 0.0126, 0.1756, 0.6932], ["Be", 0.3909, 0.8348, 0.526], ["N", 0.357, 0.4007, 0.4232], ["O", 0.4827, 0.6127, 0.4738], ["Be", 0.4319, 0.3091, 0.5031], ["O", 0.4737, 0.5367, 0.7071], ["Be", 0.6708, 0.7534, 0.8624], ["O", 0.5593, 0.2152, 0.2058], ["Be", 0.7534, 0.6386, 0.2217], ["O", 0.8353, 0.72, 0.5279], ["Be", 0.8042, 0.7632, 0.0388], ["O", 0.4914, 0.7984, 0.0576], ["O", 0.6287, 0.3836, 0.0456], ["O", 0.8775, 0.5863, 0.2178], ["Be", 0.1317, 0.1945, 0.0355], ["O", 0.6582, 0.5992, 0.3071], ["O", 0.6931, 0.4276, 0.7209], ["O", 0.5586, 0.5992, 0.09], ["Be", 0.5495, 0.8738, 0.6998]]}, "structure_after_r2scan": {"lattice_angstrom": [[11.313, 0.076, -0.066], [0.076, 11.532, 0.063], [-0.066, 0.063, 11.48]], "sites_fractional": [["Be", 0.3785, 0.4174, 0.2816], ["Be", 0.9251, 0.2715, 0.5634], ["Ba", 0.7599, 0.4738, 0.4664], ["Be", 0.3528, 0.5872, 0.9337], ["O", 0.319, 0.6249, 0.0594], ["Be", 0.7926, 0.3475, 0.7731], ["Be", 0.0394, 0.3599, 0.3727], ["O", 0.0871, 0.8733, 0.6364], ["O", 0.4631, 0.4911, 0.9146], ["Ba", 0.7329, 0.0651, 0.625], ["O", 0.8653, 0.5974, 0.7187], ["Be", 0.8233, 0.0602, 0.3681], ["Ba", 0.1736, 0.7928, 0.9626], ["Be", 0.7173, 0.7492, 0.585], ["O", 0.2306, 0.9589, 0.1036], ["Be", 0.5154, 0.6449, 0.6077], ["Be", 0.4278, 0.6839, 0.12], ["O", 0.0544, 0.069, 0.7654], ["Be", 0.3808, 0.6659, 0.3897], ["Be", 0.5502, 0.4886, 0.0195], ["N", 0.8979, 0.2925, 0.696], ["O", 0.3452, 0.3387, 0.7387], ["Be", 0.5708, 0.4463, 0.6638], ["O", 0.1019, 0.5309, 0.0652], ["Be", 0.615, 0.1436, 0.3098], ["O", 0.1067, 0.4668, 0.4303], ["O", 0.9933, 0.9685, 0.1502], ["Be", 0.6041, 0.7282, 0.0864], ["Ba", 0.9042, 0.0697, 0.9549], ["O", 0.9277, 0.7055, 0.0186], ["O", 0.3595, 0.9418, 0.8986], ["O", 0.7256, 0.7461, 0.1461], ["Be", 0.416, 0.023, 0.3645], ["Be", 0.0437, 0.9347, 0.745], ["O", 0.2948, 0.1092, 0.7418], ["Be", 0.917, 0.6639, 0.6076], ["O", 0.0256, 0.2779, 0.0134], ["O", 0.5762, 0.8135, 0.3751], ["O", 0.5433, 0.3919, 0.5443], ["Be", 0.4373, 0.0565, 0.5849], ["O", 0.4222, 0.1913, 0.5738], ["O", 0.4499, 0.7745, 0.6389], ["O", 0.8693, 0.4599, 0.0492], ["Be", 0.1744, 0.1394, 0.8118], ["N", 0.3297, 0.1207, 0.291], ["O", 0.6695, 0.8632, 0.6341], ["Be", 0.9352, 0.3674, 0.9587], ["Be", 0.1812, 0.584, 0.7542], ["O", 0.4076, 0.6987, 0.8591], ["O", 0.1526, 0.4773, 0.665], ["Be", 0.9742, 0.0831, 0.2175], ["Be", 0.5178, 0.597, 0.8306], ["Be", 0.6809, 0.9316, 0.8773], ["Be", 0.2101, 0.366, 0.7141], ["Be", 0.7218, 0.5743, 0.7329], ["Be", 0.4295, 0.1605, 0.1963], ["O", 0.6968, 0.0586, 0.8551], ["O", 0.2562, 0.5152, 0.8598], ["O", 0.4044, 0.0887, 0.083], ["Be", 0.2975, 0.034, 0.0019], ["Be", 0.2022, 0.1874, 0.2822], ["Be", 0.3611, 0.7221, 0.731], ["O", 0.2033, 0.1301, 0.9473], ["Ba", 0.1682, 0.0289, 0.5011], ["Be", 0.9077, 0.7935, 0.9057], ["Be", 0.457, 0.8331, 0.9245], ["O", 0.0741, 0.6274, 0.838], ["Be", 0.0008, 0.2625, 0.1508], ["O", 0.3894, 0.968, 0.4989], ["O", 0.8052, 0.3193, 0.9069], ["O", 0.6512, 0.6271, 0.8449], ["Ba", 0.9388, 0.8044, 0.3476], ["O", 0.6523, 0.6333, 0.6191], ["O", 0.9225, 0.3141, 0.4369], ["Be", 0.2391, 0.5415, 0.1234], ["Be", 0.3555, 0.2158, 0.6882], ["O", 0.486, 0.0011, 0.6987], ["Be", 0.9653, 0.5615, 0.8011], ["Ba", 0.5499, 0.1922, 0.9501], ["O", 0.8871, 0.1864, 0.1729], ["Be", 0.6102, 0.351, 0.1908], ["O", 0.1239, 0.2671, 0.7451], ["Be", 0.5666, 0.679, 0.3669], ["O", 0.7702, 0.9488, 0.407], ["O", 0.1503, 0.8836, 0.3045], ["N", 0.443, 0.6749, 0.2645], ["O", 0.742, 0.1677, 0.3503], ["Be", 0.1126, 0.5191, 0.9221], ["O", 0.9589, 0.0737, 0.3541], ["N", 0.2433, 0.4485, 0.227], ["O", 0.1155, 0.1745, 0.1727], ["O", 0.0027, 0.4389, 0.8592], ["Be", 0.9979, 0.1867, 0.4218], ["Be", 0.1264, 0.7474, 0.6297], ["Be", 0.1231, 0.9449, 0.1849], ["O", 0.0001, 0.3816, 0.2285], ["O", 0.0485, 0.6524, 0.5689], ["O", 0.5706, 0.8507, 0.8407], ["Be", 0.3795, 0.4554, 0.7994], ["Be", 0.7558, 0.3944, 0.0045], ["Be", 0.6381, 0.9303, 0.389], ["O", 0.3092, 0.7671, 0.4401], ["N", 0.7715, 0.8324, 0.9251], ["Be", 0.1059, 0.529, 0.5478], ["Be", 0.9369, 0.5852, 0.0841], ["Be", 0.2269, 0.4332, 0.3732], ["Be", 0.3293, 0.0119, 0.1874], ["O", 0.987, 0.1508, 0.5595], ["O", 0.236, 0.6972, 0.6977], ["O", 0.7537, 0.3707, 0.2391], ["Be", 0.867, 0.4438, 0.1949], ["Be", 0.0111, 0.3482, 0.7598], ["Be", 0.379, 0.0094, 0.7839], ["Be", 0.5412, 0.5632, 0.2274], ["O", 0.9956, 0.8725, 0.8515], ["O", 0.3826, 0.9089, 0.2745], ["Be", 0.4578, 0.4782, 0.4751], ["O", 0.5052, 0.4337, 0.2344], ["Be", 0.4758, 0.8129, 0.2799], ["O", 0.1218, 0.2386, 0.3822], ["Be", 0.802, 0.2467, 0.2597], ["Be", 0.2741, 0.8449, 0.3315], ["O", 0.5566, 0.0404, 0.3687], ["Be", 0.1101, 0.4417, 0.1772], ["Be", 0.013, 0.177, 0.692], ["Be", 0.3913, 0.8351, 0.5251], ["N", 0.3565, 0.4007, 0.4243], ["O", 0.4806, 0.6113, 0.4739], ["Be", 0.432, 0.3093, 0.5062], ["O", 0.471, 0.5393, 0.7075], ["Be", 0.6722, 0.755, 0.8629], ["O", 0.559, 0.2153, 0.207], ["Be", 0.7542, 0.6378, 0.223], ["O", 0.8314, 0.7177, 0.5216], ["Be", 0.8064, 0.7665, 0.0435], ["O", 0.4902, 0.7973, 0.0573], ["O", 0.6287, 0.3827, 0.0469], ["O", 0.879, 0.5835, 0.2177], ["Be", 0.1333, 0.1953, 0.0378], ["O", 0.6592, 0.5986, 0.3086], ["O", 0.691, 0.4306, 0.7259], ["O", 0.5614, 0.5992, 0.0917], ["Be", 0.5494, 0.8729, 0.6999]]}, "run_times": ["r²SCAN and HSE06 on the channel in our DFT code, 2 runs (3 to 12 atoms): 10 to 58 s each on 16 vCPUs (AMD EPYC).", "melt, quench and vibrations of the glass with PET-MAD, 6 runs (143 atoms): 3,518 to 4,256 s each on 4 vCPUs (AMD EPYC).", "r²SCAN relaxation of the glass in our DFT code, 6 runs (143 atoms): 93 to 557 s each on 16 vCPUs (AMD EPYC, Intel Xeon).", "levels of the glass in our DFT code, once with HSE06 and twice with dielectric-dependent PBE0, 6 runs (143 atoms): 152 to 284 s each on 16 vCPUs (AMD EPYC, Intel Xeon).", "melt and quench of the film with PET-MAD, 16 runs (184 atoms): 2,862 to 7,077 s each on 4 vCPUs (AMD EPYC).", "relaxation of the sheet on the film with PET-MAD and D3, 16 runs (220 atoms): 398 to 995 s each on 4 vCPUs (AMD EPYC, Intel Xeon).", "r²SCAN+rVV10 relaxation of the stack in our DFT code, 16 runs (220 atoms): 69 to 180 s each on 16 vCPUs (AMD EPYC, Intel Xeon)."]}